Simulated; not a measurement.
{"material": "amorphous SiO₂/largely crystalline HfO₂ with an oxide layer of 75% Ge and 25% Nb", "family": "dipole layers between amorphous silica and largely crystalline hafnia", "design": {"dopant": "Nb", "codopant": "Ge", "share": 75}, "added_cations_1e14_per_cm2": {"Ge": 5.44, "Nb": 1.81}, "method": "Learned potentials made this structure. NEP89 quenched the two films, and PET-MAD relaxed them, and then, with every mass set to 25 u, melted the middle of the stack at 5000 K, held it at 3200 K for 4.5 ps, cooled it to 1400 K in 9 ps and then to 100 K, and relaxed it. r²SCAN at 500 eV (PAW, Γ point, dipole correction) then relaxed it for up to 12 steps, towards 0.12 eV/Å. Atoms tagged 0 stayed where the potentials put them, and those tagged 2 moved as one body. The undoped stacks' and crystalline oxides' values were calculated beforehand in the DFT code, with the same PAW files. A threshold shift is the vacuum step of a blank, which is the same stack with a layer of HfO₂, less this stack's.", "check_against_measurements": "This method missed its check: for six elements, differences between mean shifts were 0.32 V off, where 0.25 was allowed and predicting no change gives 0.44. That supports a large change's direction, and not its size. The other quantities are unchecked. No measured shift was compared for Ge. No measured shift was compared for Nb.", "limits": "There is no silicon channel, gate metal or fixed charge, and the layer was put at the interface by hand. The potentials have no explicit long-range electrostatics. PET-MAD's energies favour large dipoles more than r²SCAN's do, so it probably exaggerates differences between layers. The slab's free faces can set its gap. The melt's height is fixed by an assumed volume for each oxide, which the added thickness mostly repeats.", "note": "This is one small glass. Its step scatters from glass to glass by 0.6 to 1.2 V, depending on the layer, so only the mean of many is a prediction. A state's shares are as the DFT code divides it among the atoms, and another division would give other shares.", "zero_of_the_shifts": "The blank only adds HfO₂ to HfO₂, which should shift nothing, yet its vacuum step lies 0.26 ± 0.05 V from that of the stack with no layer, for an unknown cause. So the zero of these shifts is unsure by about that much, and those from the blank were mostly more negative than the measured ones. This layer's mean shift is negative from the blank and positive from the stack with no layer, so the calculation doesn't show which way it moves a threshold.", "threshold_shift_of_all_cells_V": {"mean": -0.084, "standard_error": 0.078, "cells": 128, "mean_from_the_stack_with_no_layer": 0.18}, "r2SCAN": {"vacuum_step_hafnia_less_silica_eV": -0.163, "slab_gap_eV": 2.5, "highest_filled_state_shares": {"O": 0.96, "Si": 0.0, "Hf": 0.04, "Ge": 0.0, "Nb": 0.0}, "lowest_empty_state_shares": {"O": 0.3, "Si": 0.01, "Hf": 0.02, "Ge": 0.0, "Nb": 0.66}, "threshold_shift_V": -1.482, "largest_force_left_eV_per_angstrom": 0.075, "dopants": {"Ge": {"effective_coordination_number": 3.96, "oxygen_bond_angstrom": 1.764, "share_of_its_oxygens_on_Si": 0.18, "share_of_its_oxygens_on_Hf": 0.73}, "Nb": {"effective_coordination_number": 4.44, "oxygen_bond_angstrom": 1.894, "share_of_its_oxygens_on_Si": 0.25, "share_of_its_oxygens_on_Hf": 0.5}}, "Si_O_Si_bridges": 44, "oxygens_on_one_Si": 8, "O_O_bonds": 0}, "structure_from_the_learned_potentials": {"cell_angstrom": [10.5, 10.5, 29.0], "elements": "O Si Si O O Si Si O O Si O O Si O O O O O Si O O O O O O O O O Si O O Si O O O Si Si O O O Si O O O Si O O Si O O Si Si Si O Si O O O O Si O O Si Si Si O Si Si O O O O O O Hf O Hf Hf O O O O Hf Hf O Hf O O O O O O Hf Hf O O Hf Hf O O Hf O O Hf Hf O O O O Hf Hf O O Hf O O Hf O O O O O Hf O O Hf O Hf O Hf O O O O Hf O O O Hf O O O O Hf Ge Ge O O O O Ge O O O O O O O Ge Nb O O O Ge O O Ge Nb O", "tags": "0111010000010110100011110101010100000000111101111010001110010101110110011122112221212211122212112211221222211112112111221212121112222212112211211111111111111111111111111", "positions_angstrom": [[0.079, 10.281, 7.643], [6.177, 4.135, 11.52], [9.164, 0.293, 13.973], [7.121, 3.614, 12.761], [1.404, 2.57, 7.44], [6.087, 4.084, 8.699], [5.028, 10.358, 7.008], [2.867, 2.865, 5.329], [10.083, 4.404, 7.663], [9.795, 4.608, 6.052], [2.537, 8.238, 8.412], [6.37, 3.306, 10.116], [1.362, 2.436, 5.818], [8.512, 9.301, 9.275], [3.211, 9.631, 13.662], [9.0, 10.304, 5.484], [9.196, 0.918, 15.411], [5.268, 10.115, 8.587], [1.043, 3.939, 8.239], [8.203, 4.44, 5.7], [0.273, 8.489, 10.022], [10.255, 9.448, 14.139], [0.977, 7.412, 12.59], [4.116, 9.26, 10.849], [4.459, 1.349, 6.704], [9.232, 8.677, 11.912], [0.972, 0.906, 5.428], [6.082, 7.85, 9.707], [0.024, 10.211, 6.006], [7.797, 8.431, 15.38], [4.045, 9.175, 6.475], [6.468, 10.2, 12.627], [6.815, 3.069, 7.484], [0.403, 8.743, 5.485], [2.076, 5.134, 7.844], [9.358, 0.05, 8.696], [3.682, 5.298, 8.066], [0.218, 3.483, 5.291], [10.279, 6.094, 5.602], [7.656, 1.917, 5.365], [6.943, 6.492, 9.896], [8.51, 6.871, 10.138], [6.467, 5.696, 11.232], [1.895, 4.868, 12.082], [0.621, 7.326, 6.225], [0.943, 3.862, 9.81], [4.742, 3.767, 12.276], [5.511, 9.353, 10.002], [6.541, 10.174, 10.996], [2.228, 7.192, 6.014], [9.191, 8.299, 10.336], [4.264, 2.882, 6.175], [7.805, 0.562, 6.229], [8.265, 0.832, 7.774], [0.219, 0.958, 11.503], [9.937, 4.085, 12.048], [6.965, 5.47, 8.618], [6.435, 10.212, 6.225], [4.238, 3.925, 7.433], [2.051, 6.451, 11.779], [4.31, 6.599, 7.313], [1.796, 6.545, 10.162], [3.308, 7.849, 7.023], [0.88, 3.768, 11.423], [1.218, 7.617, 9.074], [9.996, 0.828, 10.024], [7.058, 3.302, 5.913], [0.203, 8.814, 12.61], [4.629, 4.976, 9.356], [5.545, 3.432, 5.296], [0.199, 7.421, 7.809], [7.802, 10.163, 13.475], [1.425, 8.311, 19.102], [8.088, 3.368, 15.276], [4.096, 3.744, 22.183], [0.214, 3.746, 23.658], [10.145, 8.987, 19.421], [0.431, 5.661, 16.818], [5.511, 5.498, 21.7], [2.981, 5.493, 21.895], [2.655, 0.242, 23.706], [6.743, 8.213, 18.067], [6.759, 1.993, 23.284], [5.21, 5.356, 19.468], [8.233, 5.494, 21.896], [6.76, 8.992, 23.284], [1.64, 10.013, 16.242], [0.973, 10.077, 11.939], [7.113, 5.35, 19.018], [7.905, 7.242, 23.707], [5.464, 3.746, 23.655], [5.508, 1.996, 21.698], [9.833, 2.709, 16.158], [1.51, 8.991, 23.285], [5.561, 3.818, 15.334], [6.913, 2.747, 18.196], [1.51, 5.492, 23.286], [4.097, 7.244, 22.185], [4.003, 6.953, 19.803], [3.785, 8.786, 17.802], [1.51, 1.993, 23.284], [0.214, 0.246, 23.657], [2.01, 2.101, 19.484], [9.347, 3.744, 22.184], [9.346, 7.245, 22.184], [0.213, 7.248, 23.66], [0.259, 1.997, 21.7], [8.292, 6.314, 13.518], [9.543, 0.249, 20.08], [4.209, 5.852, 15.76], [5.527, 9.856, 18.244], [2.982, 8.992, 21.896], [7.395, 6.172, 16.231], [9.06, 5.554, 19.381], [7.905, 0.242, 23.706], [5.094, 5.228, 17.471], [7.032, 4.219, 16.909], [9.402, 6.84, 17.74], [2.655, 7.24, 23.708], [2.982, 1.995, 21.894], [5.547, 6.343, 14.318], [8.232, 8.994, 21.895], [8.867, 4.469, 13.653], [2.656, 3.743, 23.709], [10.304, 4.624, 15.119], [9.346, 0.244, 22.182], [9.187, 7.415, 20.129], [0.489, 3.165, 19.065], [9.725, 1.89, 18.067], [4.095, 0.244, 22.183], [5.463, 0.248, 23.656], [0.261, 5.498, 21.701], [8.232, 1.995, 21.894], [5.463, 7.247, 23.659], [3.518, 9.541, 15.674], [0.26, 8.997, 21.7], [2.771, 4.599, 15.187], [1.031, 2.115, 15.098], [6.76, 5.492, 23.285], [5.51, 8.997, 21.701], [9.203, 3.592, 20.088], [7.082, 0.182, 19.109], [7.906, 3.742, 23.708], [8.13, 1.728, 19.401], [7.111, 6.978, 14.6], [4.025, 8.643, 12.514], [0.534, 5.203, 18.936], [3.631, 7.657, 15.438], [5.787, 1.088, 13.126], [9.651, 1.207, 12.724], [8.039, 7.771, 17.028], [2.497, 6.223, 17.391], [1.126, 3.555, 17.141], [4.28, 3.631, 19.875], [0.509, 7.37, 15.728], [5.716, 8.81, 13.063], [9.557, 9.265, 17.33], [5.152, 10.435, 16.417], [0.243, 9.042, 16.003], [5.282, 2.774, 13.796], [4.36, 0.587, 19.551], [3.605, 2.346, 17.315], [1.254, 2.194, 11.626], [3.681, 2.106, 19.082], [3.496, 6.986, 12.262], [9.103, 4.364, 17.464], [2.853, 7.518, 18.532], [2.549, 2.847, 15.784], [3.692, 2.024, 14.452]]}, "structure_after_r2SCAN": {"cell_angstrom": [10.5, 10.5, 29.0], "elements": "O Si Si O O Si Si O O Si O O Si O O O O O Si O O O O O O O O O Si O O Si O O O Si Si O O O Si O O O Si O O Si O O Si Si Si O Si O O O O Si O O Si Si Si O Si Si O O O O O O Hf O Hf Hf O O O O Hf Hf O Hf O O O O O O Hf Hf O O Hf Hf O O Hf O O Hf Hf O O O O Hf Hf O O Hf O O Hf O O O O O Hf O O Hf O Hf O Hf O O O O Hf O O O Hf O O O O Hf Ge Ge O O O O Ge O O O O O O O Ge Nb O O O Ge O O Ge Nb O", "tags": "0111010000010110100011110101010100000000111101111010001110010101110110011122112221212211122212112211221222211112112111221212121112222212112211211111111111111111111111111", "positions_angstrom": [[0.079, 10.281, 7.643], [6.048, 4.057, 11.443], [9.037, 0.109, 13.938], [6.968, 3.456, 12.647], [1.404, 2.57, 7.44], [6.027, 4.053, 8.656], [5.028, 10.358, 7.008], [2.867, 2.865, 5.329], [10.083, 4.404, 7.663], [9.795, 4.608, 6.052], [2.537, 8.238, 8.412], [6.264, 3.231, 10.038], [1.362, 2.436, 5.818], [8.512, 9.272, 9.21], [3.078, 9.478, 13.612], [9.0, 10.304, 5.484], [8.971, 0.66, 15.397], [5.268, 10.115, 8.587], [1.043, 3.939, 8.239], [8.203, 4.44, 5.7], [0.246, 8.447, 10.011], [10.139, 9.283, 14.081], [0.913, 7.323, 12.542], [4.037, 9.2, 10.797], [4.459, 1.349, 6.704], [9.163, 8.573, 11.847], [0.972, 0.906, 5.428], [6.004, 7.784, 9.653], [0.024, 10.211, 6.006], [7.609, 8.188, 15.254], [4.045, 9.175, 6.475], [6.363, 10.049, 12.579], [6.815, 3.069, 7.484], [0.403, 8.743, 5.485], [2.076, 5.134, 7.844], [9.358, 0.05, 8.696], [3.682, 5.298, 8.066], [0.218, 3.483, 5.291], [10.279, 6.094, 5.602], [7.656, 1.917, 5.365], [6.879, 6.437, 9.846], [8.449, 6.826, 10.044], [6.418, 5.609, 11.169], [1.784, 4.791, 12.067], [0.621, 7.326, 6.225], [0.956, 3.773, 9.796], [4.598, 3.678, 12.145], [5.444, 9.284, 9.97], [6.495, 10.057, 10.957], [2.228, 7.192, 6.014], [9.149, 8.24, 10.266], [4.264, 2.882, 6.175], [7.805, 0.562, 6.229], [8.265, 0.832, 7.774], [0.145, 0.888, 11.533], [9.815, 3.968, 11.921], [6.89, 5.438, 8.552], [6.435, 10.212, 6.225], [4.238, 3.925, 7.433], [1.976, 6.358, 11.739], [4.31, 6.599, 7.313], [1.746, 6.481, 10.119], [3.308, 7.849, 7.023], [0.798, 3.679, 11.399], [1.216, 7.601, 9.069], [9.955, 0.805, 10.036], [7.058, 3.302, 5.913], [0.127, 8.712, 12.554], [4.574, 4.974, 9.368], [5.545, 3.432, 5.296], [0.199, 7.421, 7.809], [7.699, 9.986, 13.398], [1.192, 7.993, 18.948], [7.894, 3.127, 15.124], [3.778, 3.44, 22.005], [-0.104, 3.443, 23.479], [9.935, 8.694, 19.346], [0.258, 5.392, 16.683], [5.194, 5.195, 21.522], [2.664, 5.19, 21.717], [2.338, -0.061, 23.527], [6.611, 7.956, 17.966], [6.442, 1.689, 23.105], [4.983, 5.035, 19.323], [7.915, 5.19, 21.717], [6.443, 8.688, 23.105], [1.461, 9.727, 16.195], [0.894, 9.998, 11.928], [6.885, 5.042, 18.866], [7.587, 6.938, 23.529], [5.147, 3.443, 23.477], [5.191, 1.693, 21.52], [9.622, 2.458, 16.05], [1.193, 8.688, 23.106], [5.339, 3.603, 15.199], [6.689, 2.472, 18.009], [1.193, 5.189, 23.107], [3.779, 6.94, 22.006], [3.753, 6.62, 19.664], [3.589, 8.469, 17.694], [1.192, 1.689, 23.105], [-0.103, -0.057, 23.478], [1.759, 1.726, 19.283], [9.03, 3.44, 22.005], [9.029, 6.942, 22.005], [-0.104, 6.944, 23.481], [-0.058, 1.694, 21.521], [8.136, 6.09, 13.428], [9.263, -0.044, 19.904], [3.984, 5.602, 15.619], [5.329, 9.526, 18.185], [2.665, 8.689, 21.717], [7.218, 5.932, 16.12], [8.847, 5.262, 19.213], [7.588, -0.061, 23.528], [4.87, 4.989, 17.321], [6.821, 3.971, 16.768], [9.238, 6.546, 17.588], [2.337, 6.937, 23.53], [2.664, 1.692, 21.716], [5.368, 6.102, 14.202], [7.914, 8.69, 21.717], [8.713, 4.252, 13.539], [2.339, 3.439, 23.53], [10.132, 4.356, 14.993], [9.028, -0.059, 22.004], [8.92, 7.128, 19.955], [0.271, 2.863, 18.946], [9.504, 1.628, 17.936], [3.778, -0.059, 22.004], [5.146, -0.056, 23.478], [-0.056, 5.194, 21.522], [7.915, 1.691, 21.715], [5.146, 6.943, 23.48], [3.347, 9.286, 15.63], [-0.057, 8.693, 21.521], [2.533, 4.351, 15.081], [0.815, 1.811, 14.978], [6.443, 5.189, 23.106], [5.193, 8.693, 21.522], [8.945, 3.297, 19.92], [6.77, -0.046, 19.1], [7.589, 3.439, 23.529], [7.888, 1.465, 19.248], [6.93, 6.726, 14.502], [3.918, 8.539, 12.45], [0.327, 4.896, 18.805], [3.439, 7.419, 15.294], [5.653, 0.923, 13.049], [9.545, 1.085, 12.735], [7.896, 7.54, 16.902], [2.284, 5.948, 17.239], [0.929, 3.266, 17.021], [4.003, 3.314, 19.671], [0.309, 7.104, 15.578], [5.606, 8.657, 12.985], [9.342, 8.974, 17.209], [4.996, 10.143, 16.374], [0.069, 8.763, 15.923], [5.072, 2.607, 13.646], [4.066, 0.239, 19.434], [3.38, 1.986, 17.134], [1.18, 2.121, 11.668], [3.435, 1.762, 18.91], [3.433, 6.88, 12.173], [8.893, 4.095, 17.32], [2.63, 7.215, 18.407], [2.32, 2.578, 15.646], [3.471, 1.87, 14.232]]}, "run_times": ["melt and quench of 2 cells with the learned potential PET-MAD, 64 runs (169 atoms): 3,325 to 6,371 s each on 4 vCPUs (AMD EPYC, Intel Xeon).", "r²SCAN relaxation, 128 runs (169 atoms): 109 to 1,990 s each on 16 vCPUs (AMD EPYC, Intel Xeon).", "HSE06 single point, 4 runs (169 atoms): 419 to 728 s each on 16 vCPUs (AMD EPYC, Intel Xeon)."]}